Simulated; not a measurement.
{"material": "amorphous Zn₆₄Sn₂₆Ga₁₀ oxide", "family": "amorphous oxide semiconductors", "design": {"base": "Zn", "second": "Sn", "second_percent": 26, "third": "Ga", "third_percent": 10, "fourth": null, "fourth_percent": 0}, "nominal_atomic_percent": {"Ga": 4.33, "O": 56.71, "Sn": 11.26, "Zn": 27.71}, "method": "One cell of this glass, which learned potentials quenched from the melt and DFT then relaxed. One cell's values scatter about the glass's. Springs kept the hot anions from pairing. So fast a quench leaves more disorder than a real glass has, and the composition may really crystallise or unmix. VASP then calculated the cells in r²SCAN+rVV10 at one k-point, without spin. A cell counts as relaxed if no force is over 0.15 eV/Å. A learned potential proposes how the ions follow a strain or a field, and directions in which it slides are pinned. That can leave one cell's modulus a fifth too high. The moduli are Voigt's averages, an upper bound. Neighbours are counted within 1.32 times the cation's usual distance to its three nearest anions, and their means are over the cations. The mean bond length averages each kind of bond's median. The formation energy is from the elements' crystals and molecules, whose runs had their own cutoff and k-meshes, with no correction. The electrons' responses are plain r²SCAN's. ε∞ is from our DFT code, by perturbation theory on a 3×3×3 mesh, with the cells as VASP had relaxed them. The ions' part of κ is VASP's, with Born charges from a finite field at one k-point. The spectrum is VASP's, of independent electrons on a 3×3×3 mesh, with the empty bands raised by HSE06's shift. Tauc's line is fitted where α is 30,000 to 200,000 per cm, and no gap is given where it ends well below the cells' lowest transitions. The index is at 633 nm, from our DFT code's ε∞, with that spectrum's dispersion.", "check_against_measurements": {"summary": "Against measurements on dense films and bulk glasses of oxides and oxynitrides, this method's mean error, and its root-mean-square error in a change, were: density 1% low and 5% (45 cases); Young's modulus 18% low and 21% (29 cases); index 1% high and 3% (34 cases); dielectric constant κ 3% low and 37% (76 cases); Tauc gap 13% low and 23% (31 cases, and 1 with no value). Over amorphous materials of all sorts, they were 1% high and 2% for 50 bond lengths, and 1% high and 13% for 53 coordination numbers. No formation energy or thermal conductivity was compared. Those cases had ε∞ from VASP's finite field at one k-point, so the index and κ with our DFT code's ε∞ haven't been compared with measurements.", "properties": {"density": {"bar": "met", "least_change_taken_as_resolved": "12%"}, "Young's modulus": {"bar": "missed, with an error in a change of 21% (23% among films), against a bar of 11% and 64% for predicting no change", "least_change_taken_as_resolved": "26%"}, "refractive index": {"bar": "missed, with an error in a change of 4.1% among films, against a bar of 3.5% and 19% for predicting no change", "least_change_taken_as_resolved": "7%"}, "dielectric constant κ": {"bar": "missed, with an error in a change of 37% (45% among films), against a bar of 15% and 90% for predicting no change", "least_change_taken_as_resolved": "57%"}, "mean bond length": {"bar": "missed, with an error in a change of 2.7% among films, against a bar of 2% and 22% for predicting no change", "least_change_taken_as_resolved": "4%"}, "mean coordination number": {"bar": "missed, with an error in a change of 13% (15% among films), against a bar of 10% and 69% for predicting no change", "least_change_taken_as_resolved": "17%"}}}, "atoms_in_the_cell": {"Ga": 4, "O": 55, "Sn": 11, "Zn": 27}, "density_g_per_cm3": 5.862, "youngs_modulus_gpa": 104.779, "mean_coordination": 4.857, "mean_bond_length_angstrom": 2.017, "formation_energy_ev_per_atom": -1.646, "static_dielectric_constant": 13.759, "refractive_index": 2.095, "bulk_modulus_gpa": 103.182, "shear_modulus_gpa": 39.368, "electronic_dielectric_constant": 4.162, "hse06_gap_between_levels_at_gamma_ev": 2.407, "failures": [], "structure_from_the_learned_potential": {"cubic_cell_side_angstrom": 10.65, "positions_angstrom": {"Ga": [[9.735, 7.705, 2.048], [0.674, 10.115, 1.221], [5.396, 5.489, 8.02], [5.3, 4.397, 5.5]], "O": [[10.305, 6.02, 2.647], [3.672, 2.193, 8.863], [9.47, 9.698, 7.679], [7.543, 4.097, 2.306], [3.838, 4.875, 9.451], [8.811, 9.0, 3.153], [9.378, 2.005, 10.31], [5.609, 6.939, 9.144], [2.985, 0.287, 2.664], [1.46, 9.994, 8.468], [1.747, 8.056, 6.142], [6.366, 1.293, 6.906], [6.524, 2.215, 0.094], [0.997, 4.664, 9.752], [9.593, 4.321, 5.244], [6.303, 7.983, 3.798], [8.956, 1.666, 7.574], [4.738, 4.958, 3.86], [8.082, 7.495, 1.059], [4.333, 7.727, 6.665], [8.899, 4.45, 7.912], [10.591, 7.28, 8.245], [5.564, 5.086, 0.711], [8.152, 0.166, 5.114], [3.957, 4.953, 6.841], [1.984, 5.489, 4.698], [6.205, 3.871, 8.697], [0.268, 9.919, 5.032], [4.287, 10.513, 5.345], [8.577, 1.756, 3.015], [0.044, 7.078, 0.297], [9.004, 4.736, 0.071], [2.295, 2.532, 3.828], [4.232, 10.17, 8.199], [4.369, 0.339, 0.289], [3.764, 3.057, 1.327], [10.131, 9.694, 10.45], [6.937, 3.411, 5.374], [7.102, 10.187, 1.145], [0.316, 0.839, 2.353], [9.353, 7.169, 5.559], [1.54, 1.412, 0.013], [4.171, 2.626, 5.695], [4.837, 8.028, 1.128], [7.12, 9.842, 8.989], [1.345, 3.314, 7.037], [6.709, 8.947, 6.368], [0.56, 3.497, 1.624], [0.644, 8.713, 2.426], [3.431, 8.113, 3.809], [2.788, 7.469, 9.255], [5.674, 1.823, 3.268], [6.423, 5.705, 6.454], [2.718, 6.031, 1.425], [2.155, 9.477, 0.313]], "Sn": [[10.525, 8.483, 6.56], [4.154, 6.57, 10.604], [9.611, 0.106, 3.716], [3.917, 1.362, 4.109], [4.86, 3.296, 10.256], [7.776, 10.57, 7.122], [4.968, 8.654, 5.053], [2.047, 2.088, 1.897], [2.936, 0.352, 9.586], [0.995, 8.298, 9.658], [0.851, 5.414, 1.066]], "Zn": [[7.347, 3.0, 7.297], [8.34, 5.562, 6.371], [9.923, 0.538, 9.043], [9.186, 3.028, 1.505], [8.225, 9.13, 10.517], [10.118, 3.215, 6.891], [2.334, 3.656, 5.427], [5.705, 8.574, 8.12], [6.088, 0.266, 10.208], [2.501, 4.05, 8.331], [2.945, 8.804, 7.582], [5.489, 3.962, 2.425], [7.494, 5.603, 0.957], [7.917, 8.27, 4.785], [1.723, 8.95, 4.076], [6.565, 8.483, 1.964], [7.997, 3.347, 9.72], [4.471, 1.262, 7.166], [3.341, 6.182, 3.296], [6.967, 1.315, 1.868], [0.088, 5.66, 4.491], [3.78, 9.541, 1.543], [0.372, 2.917, 10.1], [2.883, 6.439, 6.148], [9.918, 5.615, 9.134], [8.305, 3.785, 3.979], [6.832, 1.551, 4.828]]}}, "structure_relaxed_by_dft": {"cubic_cell_side_angstrom": 10.622, "positions_angstrom": {"Ga": [[9.717, 7.675, 2.038], [0.682, 10.078, 1.222], [5.376, 5.48, 8.0], [5.273, 4.383, 5.483]], "O": [[10.271, 5.985, 2.638], [3.658, 2.186, 8.845], [9.442, 9.659, 7.666], [7.509, 4.101, 2.301], [3.825, 4.866, 9.428], [8.803, 8.975, 3.141], [9.342, 1.984, 10.28], [5.616, 6.924, 9.133], [2.943, 0.268, 2.674], [1.46, 9.974, 8.43], [1.748, 8.046, 6.092], [6.344, 1.29, 6.885], [6.513, 2.216, 0.098], [1.004, 4.645, 9.72], [9.573, 4.299, 5.239], [6.3, 7.942, 3.789], [8.935, 1.659, 7.542], [4.702, 4.955, 3.847], [8.063, 7.474, 1.044], [4.322, 7.688, 6.649], [8.864, 4.434, 7.903], [10.589, 7.249, 8.201], [5.547, 5.076, 0.708], [8.114, 0.151, 5.097], [3.929, 4.93, 6.831], [1.969, 5.486, 4.678], [6.187, 3.855, 8.665], [0.26, 9.921, 5.023], [4.286, 10.481, 5.34], [8.553, 1.781, 3.026], [0.044, 7.053, 0.285], [8.989, 4.721, 0.077], [2.259, 2.514, 3.826], [4.233, 10.142, 8.19], [4.363, 0.344, 0.319], [3.738, 3.053, 1.33], [10.116, 9.653, 10.418], [6.912, 3.401, 5.342], [7.102, 10.168, 1.156], [0.302, 0.838, 2.342], [9.349, 7.132, 5.534], [1.533, 1.399, 0.009], [4.152, 2.62, 5.676], [4.837, 8.008, 1.121], [7.108, 9.823, 8.972], [1.34, 3.284, 7.022], [6.697, 8.911, 6.358], [0.551, 3.479, 1.609], [0.672, 8.665, 2.423], [3.446, 8.123, 3.771], [2.795, 7.448, 9.218], [5.637, 1.804, 3.255], [6.404, 5.699, 6.429], [2.708, 6.026, 1.415], [2.168, 9.442, 0.309]], "Sn": [[10.504, 8.47, 6.533], [4.147, 6.554, 10.576], [9.574, 0.122, 3.707], [3.888, 1.35, 4.103], [4.845, 3.288, 10.235], [7.755, 10.542, 7.107], [4.968, 8.622, 5.045], [2.026, 2.08, 1.894], [2.94, 0.343, 9.575], [1.004, 8.269, 9.625], [0.849, 5.391, 1.059]], "Zn": [[7.325, 2.999, 7.254], [8.317, 5.544, 6.35], [9.906, 0.527, 9.016], [9.147, 3.04, 1.486], [8.208, 9.106, 10.487], [10.09, 3.195, 6.879], [2.31, 3.654, 5.407], [5.691, 8.558, 8.121], [6.079, 0.266, 10.197], [2.494, 4.033, 8.312], [2.944, 8.804, 7.529], [5.468, 3.953, 2.423], [7.472, 5.598, 0.956], [7.91, 8.251, 4.776], [1.731, 8.952, 4.069], [6.555, 8.464, 1.963], [7.973, 3.348, 9.675], [4.455, 1.275, 7.16], [3.317, 6.19, 3.285], [6.949, 1.328, 1.868], [0.073, 5.677, 4.496], [3.772, 9.497, 1.575], [0.363, 2.899, 10.061], [2.861, 6.417, 6.142], [9.894, 5.61, 9.106], [8.293, 3.767, 3.963], [6.787, 1.534, 4.818]]}}, "run_times": ["r²SCAN response to a field in our DFT code, 4 runs (97 atoms): 25 to 32 s each on one H100."]}